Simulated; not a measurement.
{"formula": "CuMg2TeO6", "space_group": "P1", "property": "spontaneous polarisation and its reversal", "method": {"name": "r²SCAN, by the Berry phase along a path from a relaxed non-polar structure, at 0 K", "program": "The DFT code, with our own scripts for that structure, the path, the branch and the barrier", "known_error": "In our tests on 22 ferroelectric phases, the polarisation at 0 K was typically 28% from the one measured at finite temperature and usually too high, by half or more in all five with barriers under 5 meV per atom. At worst it was 6.6 times the measured one in SrBi₂Ta₂O₉ and 3.5 times in Sn₂P₂S₆, or 1.9 and 2.3 times other published values, which we took up only after seeing those misses. No measurement tests the barrier or the field."}, "notes": ["The polarisation is the change from the reference, a non-polar structure halfway to the reversed crystal, on the one branch that the Berry phase follows over 10 points of a path from there to the crystal, which are interpolated and not relaxed. It is the charge that this route carries, and one that moves other atoms, or turns whole molecules, can give another size or the opposite sign.", "The components add as vectors along the cell's oblique axes, and so aren't projections.", "The reference was relaxed with its symmetry held, and is given with its own axes, origin and order of sites.", "The ideal field comes from the path's steepest slope of the energy against the polarisation, with the whole crystal turning over at once. Real crystals switch at far lower fields, by moving the walls between domains, if they don't break down first.", "Of six far references that were found, DFT was given only the two that a learned potential, PET-OMat, chose after relaxing each itself. No value here is the potential's.", "References were sought only in the cell of the crystal's magnetic order. An antipolar order that needs a larger cell wasn't tried, and could lie far lower, even below the crystal.", "The values leave out spin–orbit coupling.", "The remaining notes are on the crystal's structure and ground state.", "r²SCAN can choose the wrong magnetic order, or give one to a crystal that really has none."], "caution": "Some of these results are doubtful; see the notes after them.", "values": {"spontaneous_polarisation_μC_per_cm2": 65.2, "switching_barrier_upper_bound_meV_per_atom": 68.5, "polar_well_depth_upper_bound_meV_per_atom": 21.6, "ideal_switching_field_upper_bound_MV_per_cm": 54.7, "its_components_along_the_axes_μC_per_cm2": {"a": -21.7, "b": 44.6, "c": -75.1}, "quanta_between_branches_μC_per_cm2": {"a": 75.1, "b": 78.1, "c": 80.0}, "shifts_along_the_polarisation_Å": {"Cu": 0.27, "Mg1": 0.85, "Mg2": 0.76, "Te": 0.13, "O1": -0.42, "O2": -0.36, "O3": 0.14, "O4": -0.18, "O5": 0.4, "O6": 0.42}, "reference_band_gap_eV": 1.64, "reference_energy_above_the_crystal_meV_per_atom": 21.6, "reference_structure": {"space_group": "C2/m", "cell": {"a": 9.815, "b": 5.273, "c": 4.862, "beta": 117.97}, "sites": [["Cu", "2a", 0, 0, 0], ["Mg", "4i", 0.2528, 0, 0.8243], ["Te", "2d", 0, 0.5, 0.5], ["O", "4i", 0.3078, 0, 0.4914], ["O", "8j", 0.0904, 0.2479, 0.8352]]}}, "structure": {"cell": {"a": 5.014, "b": 5.212, "c": 5.339, "alpha": 63.74, "beta": 89.63, "gamma": 62.1}, "sites": [["Cu", "1a", 0, 0, 0], ["Mg", "1a", 0.2101, 0.5729, 0.6203], ["Mg", "1a", 0.7401, 0.5412, 0.1491], ["Te", "1a", 0.5146, 0.9749, 0.5315], ["O", "1a", 0.1403, 0.0778, 0.3088], ["O", "1a", 0.2893, 0.1016, 0.7955], ["O", "1a", 0.4429, 0.4131, 0.3395], ["O", "1a", 0.5893, 0.534, 0.7872], ["O", "1a", 0.7903, 0.8087, 0.3119], ["O", "1a", 0.8978, 0.8008, 0.8086]], "relaxed_in": "r²SCAN", "starting_structure": "a calculated one from the Alexandria database"}, "ground_state": {"method": "r²SCAN", "program": "dft", "energy_above_hull_meV_per_atom": 46, "magnetic_order": "antiferromagnetic"}, "notes_on_the_results": {"notes": ["The shifts of the crystal's sites run from the reference to the crystal, and are measured from the mean of the O atoms. The largest shift in any direction is 0.91 Å, of Mg.", "The path has a hump, 47% of the way from the crystal to the reference. It may be far smaller or absent on a better path, and another route could be easier. Without the hump, the barrier would be the reference's own height.", "The path has a gap at every point that was calculated.", "The search went on to far references, which take a large shear, or a shift of over 1.2 Å for some atom or 0.56 Å as a root mean square, but any that DFT was given couldn't be relaxed, or changed too far as it relaxed.", "The remaining notes are on the crystal's structure and ground state.", "Without a U, the gap in r²SCAN of a compound with moments on an open d shell can be several times too narrow."]}, "run_times": {"this_property": ["r²SCAN relaxation, 6 runs (20 atoms, spin-polarised): from 10 s (48 k-points, 2 steps) to 58 s (60 k-points, 16 steps) on 16 vCPUs (AMD EPYC), summing to 3.2 min.", "r²SCAN single point, 3 runs (20 atoms, spin-polarised): from 26 s (192 k-points) to 78 s (450 k-points) on 16 vCPUs (AMD EPYC), summing to 2.2 min.", "r²SCAN single point with band energies, 3 runs (20 atoms, 192 k-points, spin-polarised): from 24 s (bands at 30 k-points) to 35 s (bands at 170 k-points) on 16 vCPUs (AMD EPYC), summing to 87 s.", "r²SCAN single point with Berry-phase polarisation, 12 runs (20 atoms, 90 k-points, spin-polarised): 12 to 32 s each on 16 vCPUs (AMD EPYC), summing to 5.0 min.", "The learned potential PET-OMat, screening of polarisation-switching paths (20 atoms, 6 paths): 27 s on 4 vCPUs (Intel Xeon).", "Together these used 3.2 vCPU-hours."]}}